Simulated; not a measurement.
{"formula": "FeSb2O3Br2", "space_group": "P-1", "property": "Mössbauer parameters", "of": {"nucleus": "121Sb"}, "method": {"name": "r²SCAN+rVV10", "program": "dft", "known_error": "In our tests its isomer shifts missed 16 measured ones by 0.5 mm/s on average, and its quadrupole couplings missed 83 measured ones of various elements, three of them Sb's, by 10% in the median."}, "notes": ["The hyperfine field rests on the calculated magnetic order, leaves out its orbital and dipolar parts, and isn't given as a value. At Sb in Pd₂MnSb it was 15% too large (Phys. Rev. C 13, OSTI 7362589).", "The isomer shift is against InSb, from the density at the nucleus by a straight line that is fitted to the measured shifts of 16 sites. In our tests that line put InSb itself at +0.47 mm/s, and not at zero. How well it ranks similar crystals hasn't been tested.", "Spin–orbit coupling is left out, which can move the gradients at and beside Sb. In our tests it moved some heavy elements' by next to nothing, and Bi's in Bi₂Se₃ by over half.", "The gradients are those of the magnetic state, whose order, uneven filling of the orbitals or slight distortion can give a site a gradient or an asymmetry that the structure's symmetry forbids.", "The remaining notes are on the crystal's structure and ground state.", "In our tests on oxides, the gap in r²SCAN with a U missed measured ones by 0.5 eV on average, and was about as often too wide as too narrow.", "r²SCAN+U+rVV10 can choose the wrong magnetic order, or give one to a crystal that really has none."], "caution": "The crystal's structure or ground state is in some doubt; see the notes after the results.", "values": {"sites": {"Sb1": {"isomer_shift_mm_per_s": -4.5, "quadrupole_coupling_mm_per_s": 16.72, "Vzz_1e21_V_per_m2": -38.1, "asymmetry": 0.14, "Vzz_axis": "at 58° to its shortest bond (to O)", "contact_hyperfine_field_T": null}, "Sb2": {"isomer_shift_mm_per_s": -5.04, "quadrupole_coupling_mm_per_s": 14.18, "Vzz_1e21_V_per_m2": -32.3, "asymmetry": 0.05, "Vzz_axis": "at 53° to its shortest bond (to O)", "contact_hyperfine_field_T": null}}, "mean_isomer_shift_mm_per_s": -4.77}, "structure": {"cell": {"a": 5.359, "b": 8.002, "c": 7.822, "alpha": 89.14, "beta": 80.83, "gamma": 83.06}, "sites": [["Fe", "2i", 0.0198, 0.2873, 0.4789], ["Sb", "2i", 0.4016, 0.9761, 0.7002], ["Sb", "2i", 0.4321, 0.5284, 0.7094], ["O", "2i", 0.2721, 0.4644, 0.489], ["O", "2i", 0.2786, 0.7593, 0.6401], ["O", "2i", 0.2883, 0.0821, 0.4829], ["Br", "2i", 0.1545, 0.7784, 0.2046], ["Br", "2i", 0.2507, 0.292, 0.1282]], "relaxed_in": "r²SCAN+U+rVV10 (U = 2.5 eV on Fe)", "starting_structure": "a guess, made by putting other elements into another crystal's structure, and relaxing or resizing it with learned potentials"}, "ground_state": {"method": "r²SCAN+U+rVV10", "program": "dft", "energy_above_hull_meV_per_atom": 0, "magnetic_order": "antiferromagnetic"}, "notes_on_the_results": {"notes": ["The parameters are for atoms at rest. Velocities are for the γ ray of 37.13 keV. They are calculated without the U, on the structure and in the magnetic order that r²SCAN+U+rVV10 gave. The coupling is eQVzz, for the ground level's tabulated quadrupole moment Q of −543 mb (Stone, IAEA, INDC(NDS)-0833, 2021). A site's number counts its element's sites in the structure's order.", "At Sb1 the calculation gives a contact hyperfine field of size 1.2 T.", "At Sb2 the calculation gives a contact hyperfine field of size 1.1 T.", "By Löwdin's projections, Sb1's valence shell holds 1.75 s and 1.91 p electrons, of which the p orbital along the axis of Vzz holds 0.83 electrons, and the two across it 0.54 each on average; Sb2's valence shell holds 1.77 s and 1.95 p electrons, of which the p orbital along the axis of Vzz holds 0.81 electrons, and the two across it 0.57 each on average. These counts move charge from anions to cations, so they compare only between sites with like neighbours, and to about 0.03 electron. In our tests such counts followed large changes of a gradient, but not always those of about 10%. In a few test crystals an s electron was worth about −19 mm/s of shift, and a p electron +1.", "The remaining notes are on the crystal's structure and ground state.", "The electrons with a U may settle in several states, and this is the lowest that a search found in this cell."]}, "run_times": {"this_property": ["r²SCAN+rVV10 single point, 3 runs (32 atoms, spin-polarised): from 73 s (18 k-points) to 4.2 min (72 k-points) on 16 vCPUs (Intel Xeon), summing to 8.8 min.", "r²SCAN+rVV10 single point with electric field gradients (32 atoms, 72 k-points, spin-polarised): 3.2 min on 16 vCPUs (Intel Xeon).", "Together these used 3.2 vCPU-hours."]}}